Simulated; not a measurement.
{"formula": "RaAg2O4", "space_group": "I4_1/a", "property": "electric field gradients and quadrupole couplings", "method": {"name": "r²SCAN", "program": "dft", "known_error": "In our tests on 74 crystals, 83 quadrupole couplings of various elements lay typically 10% from the measured ones, and within 25% four times in five, though small ones can be far off."}, "notes": ["The gradients are for atoms at rest. Vzz is the tensor's principal value of largest size. A coupling is the size of eQVzz/h, for the isotope's tabulated quadrupole moment Q (Stone, IAEA, INDC(NDS)-0833, 2021).", "We haven't compared a gradient at Ra with measurement, so the known error doesn't cover it.", "The values leave out spin–orbit coupling.", "The remaining notes are on the crystal's structure and ground state.", "Nearly all the compounds of Ra from which the hull is built are copies of like elements' compounds, so a missing competing phase is likelier than usual.", "In our tests on oxides and fluorides of Cu or Ag that is beyond divalent, the gap in r²SCAN was typically 45 to 65% narrower than HSE06's, which may itself be too wide."], "caution": "Some of these results are doubtful; see the notes after them.", "values": {"sites": {"Ag": {"Vzz_1e21_V_per_m2": 2.57, "asymmetry": 0.78}, "Ra": {"Vzz_1e21_V_per_m2": 9.93, "asymmetry": 0.0}, "O": {"Vzz_1e21_V_per_m2": -13.7, "asymmetry": 0.81, "Vzz_axis": "at 90° to its shortest bond (to Ag)", "isotope": "17O", "quadrupole_coupling_size_MHz": 8.48, "highest_NQR_line_MHz": 2.31}}}, "structure": {"origin_choice": 2, "cell": {"a": 6.552, "c": 10.309}, "sites": [["Ag", "8c", 0, 0, 0], ["Ra", "4b", 0, 0.25, 0.625], ["O", "16f", 0.1424, 0.0087, 0.8281]], "relaxed_in": "r²SCAN", "starting_structure": "a guess, made by putting other elements into another crystal's structure, with its cell estimated from like compounds, by learned potentials and a fit to DFT's volumes"}, "ground_state": {"method": "r²SCAN", "program": "dft", "energy_above_hull_meV_per_atom": 0, "magnetic_order": "none"}, "notes_on_the_results": {"notes": ["By Löwdin's projections, O's p orbital along the axis of Vzz holds 1.86 electrons, and the two across it 1.54 each on average. These counts move charge from anions to cations, so they compare only between sites with like neighbours, and to about 0.03 electron. In our tests such counts followed large changes of a gradient, but not always those of about 10%.", "Where the asymmetry is near 1, Vzz's sign and axis say little."]}, "run_times": {"this_property": ["r²SCAN single point with electric field gradients (14 atoms, 200 k-points): 19 s on 4 vCPUs (Intel Xeon).", "r²SCAN single point (14 atoms, 200 k-points): 26 s on 4 vCPUs (Intel Xeon).", "Together these used 3.0 vCPU-minutes."]}}